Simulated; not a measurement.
{"material": "amorphous SiO₂/largely crystalline HfO₂ with an oxide layer of 75% Y and 25% B", "family": "dipole layers between amorphous silica and largely crystalline hafnia", "design": {"dopant": "Y", "codopant": "B", "share": 25}, "added_cations_1e14_per_cm2": {"B": 1.81, "Y": 5.44}, "method": "Learned potentials made this structure. NEP89 quenched the two films, and PET-MAD relaxed them, and then, with every mass set to 25 u, melted the middle of the stack at 5000 K, held it at 3200 K for 4.5 ps, cooled it to 1400 K in 9 ps and then to 100 K, and relaxed it. r²SCAN at 500 eV (PAW, Γ point, dipole correction) then relaxed it for up to 12 steps, towards 0.12 eV/Å. Atoms tagged 0 stayed where the potentials put them, and those tagged 2 moved as one body. The undoped stacks' and crystalline oxides' values were calculated beforehand in the DFT code, with the same PAW files. A threshold shift is the vacuum step of a blank, which is the same stack with a layer of HfO₂, less this stack's.", "check_against_measurements": "This method missed its check: for six elements, differences between mean shifts were 0.32 V off, where 0.25 was allowed and predicting no change gives 0.44. That supports a large change's direction, and not its size. The other quantities are unchecked. No measured shift was compared for B. Measured with Y alone, in other stacks: −0.14 V for 0.1 nm of its oxide, and −0.22 V for 0.7 nm (Zheng et al., IEEE Transactions on Electron Devices, 2022).", "limits": "There is no silicon channel, gate metal or fixed charge, and the layer was put at the interface by hand. The potentials have no explicit long-range electrostatics. PET-MAD's energies favour large dipoles more than r²SCAN's do, so it probably exaggerates differences between layers. The slab's free faces can set its gap. The melt's height is fixed by an assumed volume for each oxide, which the added thickness mostly repeats.", "note": "This is one small glass. Its step scatters from glass to glass by 0.6 to 1.2 V, depending on the layer, so only the mean of many is a prediction. A state's shares are as the DFT code divides it among the atoms, and another division would give other shares.", "zero_of_the_shifts": "The blank only adds HfO₂ to HfO₂, which should shift nothing, yet its vacuum step lies 0.26 ± 0.05 V from that of the stack with no layer, for an unknown cause. So the zero of these shifts is unsure by about that much, and those from the blank were mostly more negative than the measured ones.", "threshold_shift_of_all_cells_V": {"mean": -0.289, "standard_error": 0.069, "cells": 127, "mean_from_the_stack_with_no_layer": -0.021}, "r2SCAN": {"vacuum_step_hafnia_less_silica_eV": -1.253, "slab_gap_eV": 4.518, "highest_filled_state_shares": {"Si": 0.0, "O": 0.95, "Hf": 0.05, "Y": 0.0, "B": 0.0}, "lowest_empty_state_shares": {"Si": 0.0, "O": 0.42, "Hf": 0.56, "Y": 0.01, "B": 0.0}, "threshold_shift_V": -1.051, "largest_force_left_eV_per_angstrom": 0.115, "dopants": {"B": {"effective_coordination_number": 2.99, "oxygen_bond_angstrom": 1.372, "share_of_its_oxygens_on_Si": 0.17, "share_of_its_oxygens_on_Hf": 0.67}, "Y": {"effective_coordination_number": 4.94, "oxygen_bond_angstrom": 2.239, "share_of_its_oxygens_on_Si": 0.46, "share_of_its_oxygens_on_Hf": 0.62}}, "Si_O_Si_bridges": 42, "oxygens_on_one_Si": 12, "O_O_bonds": 0}, "structure_from_the_learned_potentials": {"cell_angstrom": [10.5, 10.5, 29.0], "elements": "Si O Si Si Si O O Si O O Si O O O O O Si O Si O O O O Si O Si Si O O O O Si O O O Si Si Si O O O Si Si Si Si O Si O O O O O O Si O O Si O O O O O O O O O Si O O Si O O Hf Hf O O O O Hf O Hf O O O O O O O Hf O O O O Hf Hf O O O Hf Hf O O Hf Hf O O O Hf O O O O O O O Hf Hf O Hf O O O O O O O O Hf O Hf O Hf Hf O O Hf O Hf O Hf O Hf Hf O Y B O O O O Y Y Y B O O O O O Y O O O Y", "tags": "00010100000110000111010101100011010000111011011010101100001101001110101121222121112211121121222212212221221122112221221111221112121121122122111111111111111111111111", "positions_angstrom": [[4.517, 4.554, 6.135], [3.075, 4.313, 6.829], [4.161, 9.939, 6.152], [5.904, 7.201, 10.744], [8.043, 7.101, 6.218], [4.36, 0.599, 10.142], [4.951, 3.144, 5.479], [3.866, 0.668, 8.633], [1.1, 3.578, 8.495], [8.564, 9.489, 8.584], [5.426, 1.963, 6.496], [8.298, 10.261, 11.137], [5.779, 0.319, 12.322], [9.339, 2.092, 8.224], [1.422, 2.11, 6.388], [8.844, 5.83, 5.622], [1.598, 0.598, 6.969], [4.402, 7.785, 10.789], [4.242, 0.511, 11.736], [6.877, 8.357, 10.189], [9.036, 8.365, 6.28], [0.461, 6.289, 12.013], [6.899, 2.22, 7.061], [7.274, 5.682, 13.121], [2.257, 0.732, 8.447], [1.768, 5.709, 12.807], [8.345, 8.998, 10.09], [7.51, 6.721, 7.716], [4.508, 1.939, 7.85], [8.569, 0.456, 6.327], [1.679, 8.264, 10.893], [0.236, 7.882, 11.602], [5.689, 4.797, 7.242], [2.191, 4.203, 12.31], [2.621, 10.382, 5.933], [6.006, 6.187, 8.014], [9.541, 4.578, 6.337], [8.461, 1.982, 6.842], [1.285, 5.571, 14.374], [5.851, 6.03, 9.614], [9.532, 7.982, 10.51], [9.264, 9.726, 7.116], [2.18, 2.546, 12.526], [3.598, 8.684, 15.169], [1.624, 3.633, 6.942], [7.578, 2.168, 11.521], [7.366, 0.682, 12.113], [5.227, 0.574, 5.681], [2.918, 6.884, 12.702], [0.638, 4.596, 6.078], [1.824, 2.31, 14.119], [5.017, 7.252, 7.294], [7.93, 4.701, 12.01], [3.109, 8.173, 11.659], [9.304, 4.631, 7.971], [4.519, 5.859, 5.144], [5.155, 7.275, 5.667], [0.322, 10.137, 7.161], [6.447, 6.76, 12.205], [3.398, 9.702, 12.175], [6.736, 7.377, 5.283], [3.244, 7.144, 15.611], [4.384, 8.617, 5.246], [4.37, 9.854, 7.792], [10.413, 8.862, 12.831], [9.647, 3.514, 10.422], [8.713, 3.326, 11.741], [8.979, 3.137, 5.82], [4.909, 8.586, 14.259], [10.008, 3.449, 8.856], [3.694, 1.917, 12.324], [9.544, 2.936, 13.087], [3.748, 3.012, 22.336], [1.976, 6.548, 19.761], [8.992, 1.601, 21.85], [3.75, 1.639, 23.81], [2.001, 4.129, 22.033], [3.969, 0.273, 19.539], [0.25, 3.015, 22.331], [5.503, 8.354, 18.36], [5.606, 1.574, 19.818], [1.96, 5.234, 18.07], [5.497, 1.601, 21.849], [3.746, 6.899, 23.781], [2.144, 2.533, 18.052], [9.096, 10.444, 18.111], [7.1, 0.258, 19.583], [2.003, 9.386, 22.022], [5.569, 6.698, 19.603], [1.14, 1.622, 11.76], [7.249, 4.46, 23.854], [0.268, 7.998, 20.167], [3.745, 4.457, 23.856], [0.252, 8.269, 22.302], [5.497, 5.607, 23.419], [8.997, 4.126, 22.039], [7.342, 8.802, 16.1], [3.755, 9.695, 23.84], [9.002, 0.345, 23.427], [1.555, 6.312, 16.401], [5.497, 4.127, 22.044], [0.251, 4.46, 23.848], [7.252, 8.266, 22.306], [2.508, 2.614, 15.941], [0.248, 6.899, 23.773], [5.494, 6.854, 21.828], [3.761, 2.716, 20.224], [8.853, 6.642, 19.743], [5.506, 9.384, 22.024], [2.001, 6.859, 21.823], [1.93, 7.752, 18.097], [0.156, 10.387, 15.196], [7.246, 1.641, 23.811], [0.253, 9.697, 23.84], [0.251, 1.64, 23.801], [0.194, 9.313, 18.608], [3.753, 8.267, 22.303], [7.246, 6.9, 23.782], [8.903, 1.447, 19.634], [3.556, 8.056, 20.146], [0.628, 3.442, 16.263], [1.87, 10.35, 18.184], [8.993, 6.856, 21.824], [7.255, 9.696, 23.845], [7.242, 5.588, 19.603], [0.459, 2.76, 20.112], [0.211, 0.262, 20.015], [2.0, 5.607, 23.412], [5.258, 5.718, 17.758], [7.246, 3.013, 22.337], [9.13, 2.799, 18.214], [7.341, 9.287, 18.167], [8.998, 5.607, 23.414], [4.027, 9.503, 16.481], [7.333, 8.113, 20.115], [5.504, 0.345, 23.428], [2.005, 1.603, 21.848], [0.301, 3.785, 18.344], [9.001, 9.384, 22.022], [2.004, 0.345, 23.426], [7.952, 0.443, 13.605], [2.053, 1.311, 19.721], [3.584, 9.166, 18.412], [4.424, 1.646, 15.894], [6.186, 10.209, 14.934], [1.045, 9.392, 15.243], [9.0, 7.888, 18.059], [3.79, 5.602, 19.985], [2.263, 9.433, 14.6], [0.702, 8.24, 15.959], [9.098, 7.707, 15.596], [5.001, 5.822, 15.657], [9.937, 4.393, 14.729], [5.334, 1.547, 16.923], [5.308, 2.457, 17.961], [7.25, 2.684, 20.266], [3.396, 4.344, 16.029], [8.531, 6.24, 14.038], [6.269, 0.544, 16.969], [10.327, 0.574, 13.166], [6.304, 5.002, 14.202], [10.078, 5.875, 16.43], [0.004, 5.452, 19.552], [3.888, 4.126, 18.451]]}, "structure_after_r2SCAN": {"cell_angstrom": [10.5, 10.5, 29.0], "elements": "Si O Si Si Si O O Si O O Si O O O O O Si O Si O O O O Si O Si Si O O O O Si O O O Si Si Si O O O Si Si Si Si O Si O O O O O O Si O O Si O O O O O O O O O Si O O Si O O Hf Hf O O O O Hf O Hf O O O O O O O Hf O O O O Hf Hf O O O Hf Hf O O Hf Hf O O O Hf O O O O O O O Hf Hf O Hf O O O O O O O O Hf O Hf O Hf Hf O O Hf O Hf O Hf O Hf Hf O Y B O O O O Y Y Y B O O O O O Y O O O Y", "tags": "00010100000110000111010101100011010000111011011010101100001101001110101121222121112211121121222212212221221122112221221111221112121121122122111111111111111111111111", "positions_angstrom": [[4.517, 4.554, 6.135], [3.075, 4.313, 6.829], [4.161, 9.939, 6.152], [5.804, 7.283, 10.69], [8.043, 7.101, 6.218], [4.405, 0.633, 10.123], [4.951, 3.144, 5.479], [3.866, 0.668, 8.633], [1.1, 3.578, 8.495], [8.564, 9.489, 8.584], [5.426, 1.963, 6.496], [8.2, 10.377, 11.07], [5.777, 0.491, 12.349], [9.339, 2.092, 8.224], [1.422, 2.11, 6.388], [8.844, 5.83, 5.622], [1.598, 0.598, 6.969], [4.298, 7.884, 10.682], [4.26, 0.636, 11.715], [6.8, 8.429, 10.15], [9.036, 8.365, 6.28], [0.445, 6.404, 12.013], [6.899, 2.22, 7.061], [7.276, 5.816, 13.016], [2.257, 0.732, 8.447], [1.778, 5.835, 12.77], [8.269, 9.07, 10.096], [7.51, 6.721, 7.716], [4.508, 1.939, 7.85], [8.569, 0.456, 6.327], [1.561, 8.502, 11.024], [0.147, 8.002, 11.722], [5.689, 4.797, 7.242], [2.203, 4.348, 12.235], [2.621, 10.382, 5.933], [6.006, 6.187, 8.014], [9.541, 4.578, 6.337], [8.461, 1.982, 6.842], [1.334, 5.728, 14.332], [5.798, 6.07, 9.607], [9.441, 8.099, 10.641], [9.264, 9.726, 7.116], [2.191, 2.698, 12.477], [3.698, 8.798, 15.062], [1.624, 3.633, 6.942], [7.597, 2.305, 11.542], [7.364, 0.814, 12.1], [5.227, 0.574, 5.681], [2.917, 7.013, 12.644], [0.638, 4.596, 6.078], [1.885, 2.488, 14.073], [5.017, 7.252, 7.294], [7.942, 4.863, 11.886], [3.064, 8.314, 11.627], [9.304, 4.631, 7.971], [4.519, 5.859, 5.144], [5.155, 7.275, 5.667], [0.322, 10.137, 7.161], [6.328, 6.834, 12.151], [3.444, 9.815, 12.157], [6.736, 7.377, 5.283], [3.272, 7.291, 15.496], [4.384, 8.617, 5.246], [4.37, 9.854, 7.792], [10.279, 8.888, 13.04], [9.669, 3.561, 10.418], [8.722, 3.473, 11.732], [8.979, 3.137, 5.82], [5.023, 8.626, 14.178], [10.008, 3.449, 8.856], [3.688, 2.057, 12.219], [9.54, 3.132, 13.103], [3.951, 3.299, 22.226], [2.171, 6.834, 19.657], [9.194, 1.888, 21.74], [3.953, 1.926, 23.7], [2.204, 4.417, 21.923], [4.172, 0.542, 19.428], [0.452, 3.302, 22.221], [5.704, 8.646, 18.272], [5.812, 1.849, 19.711], [2.12, 5.506, 17.96], [5.7, 1.888, 21.74], [3.949, 7.186, 23.671], [2.313, 2.8, 17.958], [9.283, 10.755, 18.0], [7.3, 0.53, 19.488], [2.206, 9.673, 21.912], [5.764, 6.975, 19.483], [1.122, 1.771, 11.744], [7.452, 4.747, 23.744], [0.48, 8.293, 20.06], [3.948, 4.744, 23.746], [0.455, 8.556, 22.192], [5.7, 5.895, 23.31], [9.2, 4.414, 21.929], [7.534, 9.056, 15.985], [3.958, 9.982, 23.73], [9.204, 0.632, 23.318], [1.568, 6.576, 16.335], [5.7, 4.414, 21.934], [0.454, 4.747, 23.738], [7.454, 8.553, 22.196], [2.63, 2.853, 15.871], [0.451, 7.186, 23.664], [5.697, 7.142, 21.718], [3.96, 2.995, 20.107], [9.043, 6.948, 19.633], [5.709, 9.671, 21.915], [2.204, 7.146, 21.714], [2.124, 8.022, 17.994], [0.342, 10.686, 15.146], [7.449, 1.928, 23.701], [0.456, 9.984, 23.73], [0.454, 1.928, 23.691], [0.38, 9.588, 18.475], [3.956, 8.554, 22.193], [7.449, 7.187, 23.672], [9.091, 1.718, 19.528], [3.744, 8.341, 20.036], [0.798, 3.833, 16.213], [2.084, 10.619, 18.067], [9.196, 7.143, 21.714], [7.458, 9.983, 23.735], [7.435, 5.886, 19.455], [0.668, 3.04, 20.038], [0.418, 0.549, 19.884], [2.203, 5.895, 23.302], [5.411, 6.02, 17.62], [7.449, 3.3, 22.227], [9.329, 3.08, 18.114], [7.563, 9.553, 18.071], [9.201, 5.894, 23.304], [4.214, 9.635, 16.332], [7.52, 8.394, 20.023], [5.707, 0.632, 23.319], [2.208, 1.89, 21.738], [0.497, 4.052, 18.312], [9.204, 9.672, 21.912], [2.207, 0.632, 23.316], [8.001, 0.552, 13.566], [2.269, 1.568, 19.619], [3.782, 9.426, 18.312], [4.51, 1.81, 15.854], [6.19, 10.354, 14.926], [1.202, 9.659, 15.206], [9.205, 8.212, 18.007], [3.982, 5.882, 19.864], [2.394, 9.623, 14.522], [0.813, 8.55, 15.946], [9.252, 8.106, 15.154], [5.129, 6.055, 15.525], [9.916, 4.636, 14.757], [5.459, 1.772, 16.851], [5.494, 2.728, 17.843], [7.444, 2.965, 20.148], [3.625, 4.499, 15.926], [8.523, 6.466, 13.869], [6.38, 0.753, 16.916], [10.33, 0.817, 13.181], [6.399, 5.072, 14.132], [10.082, 6.268, 16.225], [0.186, 5.744, 19.45], [4.072, 4.401, 18.322]]}, "run_times": ["melt and quench of 2 cells with the learned potential PET-MAD, 64 runs (164 atoms): 1,966 to 5,581 s each on 4 vCPUs (AMD EPYC, Intel Xeon).", "r²SCAN relaxation, 127 runs (164 atoms): 121 to 955 s each on 16 vCPUs (AMD EPYC, Intel Xeon).", "HSE06 single point, 4 runs (164 atoms): 541 to 671 s each on 16 vCPUs (AMD EPYC)."]}